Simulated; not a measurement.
{"formula": "BaAg2GeSeS3", "space_group": "P1", "property": "piezoelectric response", "method": {"name": "r²SCAN+rVV10, from the Berry phases and stresses of strained cells, the Born charges and the vibrations at Γ, at 0 K, with the response to a field in r²SCAN", "program": "dft", "known_error": "In our tests of r²SCAN on three crystals like wurtzite, d₃₃ was 2 to 20% from the measured one, and a soft crystal's coefficients, or those whose electrons' and atoms' parts largely cancel, can be much further off."}, "notes": ["The coefficients are the independent ones of one domain, in Voigt's notation, with x along a and y in the plane of a and b. e is for a held strain, and d for a free crystal. Both change sign in the inverted crystal.", "The remaining notes are on the crystal's structure and ground state.", "r²SCAN+rVV10 puts Cu's and Ag's filled d levels too high, so such a compound's gap is typically 0.6 to 1.1 eV too narrow, and can close."], "values": {"largest_longitudinal_e_C_per_m2": 0.21, "largest_longitudinal_d_pC_per_N": 4.9, "largest_shear_d_pC_per_N": 11.2, "size_of_hydrostatic_d_pC_per_N": 2.3, "largest_longitudinal_g_mV_m_per_N": 47.4, "largest_thickness_coupling_k2_percent": 0.7, "largest_shear_thickness_coupling_k2_percent": 1.2, "largest_clamped_film_e31f_C_per_m2": 0.26, "largest_harvesting_figure_GPa": 0.53, "e_C_per_m2": {"e11": -0.2, "e12": 0.01, "e13": -0.08, "e14": -0.03, "e15": 0.0, "e16": 0.01, "e21": 0.05, "e22": -0.13, "e23": -0.03, "e24": 0.06, "e25": 0.03, "e26": 0.04, "e31": 0.13, "e32": -0.07, "e33": -0.07, "e34": 0.02, "e35": 0.05, "e36": 0.08}, "d_pC_per_N": {"d11": -4.2, "d12": 2.6, "d13": -0.6, "d14": -2.2, "d15": 1.3, "d16": 0.1, "d21": 2.5, "d22": -3.1, "d23": 0.1, "d24": 2.6, "d25": 1.7, "d26": 1.7, "d31": 4.1, "d32": -2.0, "d33": -1.7, "d34": 0.0, "d35": 3.9, "d36": 5.0}}, "structure": {"cell": {"a": 6.277, "b": 6.322, "c": 6.339, "alpha": 112.53, "beta": 114.52, "gamma": 100.87}, "sites": [["Ag", "1a", 0, 0, 0], ["Ag", "1a", 0.4023, 0.3737, 0.0019], ["Ba", "1a", 0.2057, 0.6828, 0.5144], ["Ge", "1a", 0.6871, 0.1674, 0.4903], ["Se", "1a", 0.0421, 0.5291, 0.8887], ["S", "1a", 0.3405, 0.1977, 0.4896], ["S", "1a", 0.669, 0.1493, 0.1257], ["S", "1a", 0.7282, 0.8301, 0.5014]], "relaxed_in": "r²SCAN+rVV10", "starting_structure": "a calculated one from the Open Quantum Materials Database"}, "ground_state": {"method": "r²SCAN+rVV10", "program": "dft", "energy_above_hull_meV_per_atom": 2, "magnetic_order": "none"}, "notes_on_the_results": {"notes": ["Elastic constants, with the atoms free and no field: C₁₁ = 69.6, C₁₂ = 36.3, C₁₃ = 34.9, C₂₂ = 65.4, C₂₃ = 36.0, C₃₃ = 89.6, C₄₄ = 18.6, C₅₅ = 17.3 and C₆₆ = 21.2 GPa, among others.", "The longitudinal e is largest in size along (x, y, z) = (−0.98, 0.06, 0.16), at +0.21 C/m². Of that, −0.32 comes from the electrons with the atoms held, and +0.53 from the atoms' shifts.", "A plate's most nearly longitudinal thickness vibration has a coupling k² of up to 0.7%, with the plate's normal along (x, y, z) = (−0.97, −0.07, 0.25). Along it, the static permittivity with the cell held is 11.3, and the stiffness against stretching is 61 GPa. A shear thickness vibration's k² is up to 1.2%, with the normal along (x, y, z) = (−0.79, 0.61, 0.10). Its motion is along (x, y, z) = (0.64, 0.76, −0.14), with an e of 0.14 C/m² in size and a stiffness at zero field of 15.7 GPa. The static permittivity along that normal is 12.3.", "In a film that its substrate holds in the plane, the transverse coefficient e₃₁,f, which is the charge on its faces for a stretch in the plane, is up to 0.26 C/m² in size, with the film's normal along (x, y, z) = (−0.34, 0.48, 0.81). With that normal, e₃₁,f is +0.26 C/m² for a stretch along (x, y, z) = (0.94, 0.22, 0.26), against −0.12 for one across that. Of the +0.26, −0.19 comes from the electrons with the atoms held, and +0.45 from the atoms' shifts. The harvesting figure e₃₁,f²/ε is up to 0.53 GPa, with the normal along (x, y, z) = (−0.33, 0.47, 0.82), where the film's relative permittivity is 14.0.", "In size, the largest longitudinal d is 4.9 pC/N, along (x, y, z) = (−0.97, 0.07, 0.22). The largest voltage coefficient g of a plate with electrodes on its faces, which is d over the free crystal's permittivity, both along its normal, is 47.4 mV m/N, along (x, y, z) = (−0.98, 0.00, 0.19). The largest shear coefficient of any cut is 11.2 pC/N in size, with the field along (x, y, z) = (−0.39, 0.44, 0.81), and the shear in the plane normal to the field. The hydrostatic coefficient, which is the polarisation that an equal pressure on all sides gives, is 2.3 pC/N in size."]}, "run_times": {"this_property": ["r²SCAN+rVV10 finite-difference Γ-point phonons with their ground state (8 atoms, 5×5×5 k-mesh): 2.4 min on 16 vCPUs (AMD EPYC).", "r²SCAN DFPT permittivity and Born charges with their ground state (8 atoms, 5×5×5 k-mesh, further k-points of its own for the field's response): 56 s on 16 vCPUs (AMD EPYC).", "r²SCAN+rVV10 single point with Berry-phase polarisation, 13 runs (8 atoms, 392 k-points): 21 to 34 s each on 16 vCPUs, summing to 5.4 min.", "Together these used 2.3 vCPU-hours."]}}